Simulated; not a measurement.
{"formula": "Li2VOF4", "space_group": "Cc", "property": "electric field gradients and quadrupole couplings", "method": {"name": "r²SCAN+U (U = 1 eV on V)", "program": "dft", "known_error": "In our tests on 74 crystals, none a known magnet or with a U, 83 quadrupole couplings lay typically 10% from the measured ones, but small ones can be far off, and in four salts with nearly degenerate d orbitals Fe's Mössbauer splittings were mostly 1.6 to 3 times too large."}, "notes": ["The gradients are for atoms at rest. Vzz is the tensor's principal value of largest size. A coupling is the size of eQVzz/h, for the isotope's tabulated quadrupole moment Q (Stone, IAEA, INDC(NDS)-0833, 2021). A site's number counts its element's sites in the structure's order.", "The gradients are those of the magnetic state, whose order, uneven filling of the orbitals or slight distortion can give a site a gradient or an asymmetry that the structure's symmetry forbids. Where it makes a site's atoms differ, the largest is given. An NQR line leaves out the hyperfine field of that order, which would split it.", "The remaining notes are on the crystal's structure and ground state.", "In our tests on five chlorides and bromides, the gap in r²SCAN with a U was up to 1.5 eV too narrow. We have tested no fluoride, whose gap may be several eV too narrow.", "r²SCAN+U can choose the wrong magnetic order, or give one to a crystal that really has none.", "A U can give moments to a compound with one d electron that really has none, as it does the metal SrVO₃, and VO₂, whose ions really pair."], "caution": "Some of these results are doubtful; see the notes after them.", "values": {"sites": {"Li1": {"Vzz_1e21_V_per_m2": -0.072, "asymmetry": 0.33, "isotope": "7Li", "quadrupole_coupling_size_MHz": 0.07, "highest_NQR_line_MHz": 0.036}, "Li2": {"Vzz_1e21_V_per_m2": -0.039, "asymmetry": 0.86, "isotope": "7Li", "quadrupole_coupling_size_MHz": 0.038, "highest_NQR_line_MHz": 0.021}, "V": {"Vzz_1e21_V_per_m2": 3.35, "asymmetry": 0.39, "Vzz_axis": "at 17° to its shortest bond (to O)", "isotope": "51V", "quadrupole_coupling_size_MHz": 4.21, "highest_NQR_line_MHz": 0.889}, "O": {"Vzz_1e21_V_per_m2": -1.32, "asymmetry": 0.98, "isotope": "17O", "quadrupole_coupling_size_MHz": 0.814, "highest_NQR_line_MHz": 0.216}, "F1": {"Vzz_1e21_V_per_m2": 6.69, "asymmetry": 0.2}, "F2": {"Vzz_1e21_V_per_m2": 6.52, "asymmetry": 0.04}, "F3": {"Vzz_1e21_V_per_m2": 8.53, "asymmetry": 0.18}, "F4": {"Vzz_1e21_V_per_m2": 6.84, "asymmetry": 0.45}}}, "structure": {"cell": {"a": 3.693, "b": 9.663, "c": 9.901, "beta": 90.64}, "sites": [["Li", "4a", 0, 0.1388, 0], ["Li", "4a", 0.0031, 0.1886, 0.6751], ["V", "4a", 0.0595, 0.1349, 0.3679], ["O", "4a", 0.002, 0.3447, 0.8584], ["F", "4a", -0.0015, 0.2255, 0.188], ["F", "4a", 0.0099, 0.0508, 0.5383], ["F", "4a", 0.4906, 0.4534, 0.3056], ["F", "4a", 0.4987, 0.1965, 0.9759]], "relaxed_in": "r²SCAN+U (U = 1 eV on V)", "starting_structure": "a calculated one from the Materials Project"}, "ground_state": {"method": "r²SCAN+U", "program": "dft", "energy_above_hull_meV_per_atom": 19, "magnetic_order": "ferromagnetic", "kind_of_order_is_decided_in_this_method": false}, "notes_on_the_results": {"notes": ["By Löwdin's projections, V's d orbitals hold 3.08 electrons, and dxy + dx²−y² − (dxz + dyz)/2 − dz² is +0.38, with z along the axis of Vzz. These counts move charge from anions to cations, so they compare only between sites with like neighbours, and to about 0.03 electron. A positive imbalance makes Vzz more positive, but uneven p orbitals, which aren't counted, often outweigh it.", "Where the asymmetry is near 1, Vzz's sign and axis say little.", "The remaining notes are on the crystal's structure and ground state.", "Another structure of this formula, one from the Materials Project in space group Cc too but with its atoms arranged differently, lies 12 meV per atom below the crystal.", "The magnetic order is undecided, since the lowest states are too close to rank with confidence.", "The electrons with a U may settle in several states, and this is the lowest that a search found in this cell."]}, "run_times": {"this_property": ["r²SCAN+U single point with electric field gradients (16 atoms, 240 k-points, spin-polarised): 36 s on 16 vCPUs (Intel Xeon).", "r²SCAN+U single point (16 atoms, 240 k-points, spin-polarised): 77 s on 16 vCPUs (Intel Xeon).", "Together these used 30 vCPU-minutes."]}}